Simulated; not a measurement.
{"film": "amorphous Sn–Zn oxide (Sn:Zn = 1:1)", "defect": "a proton", "series": "Protons in whole cells of amorphous oxides, from film to film", "method": "Plane-wave PAW DFT in our DFT code, at the one k-point (¼, ¼, ¼) and at the film's own fixed lattice. r²SCAN found the structures, with the middle of a smooth cutoff at 330 eV in the searches and then at 540 eV. HSE06, DD-PBE0 and HISS are single points at those structures, at 510 eV. DD-PBE0 has 1/ε∞ = 0.263 of exact exchange, by the film's calculated ε∞, and HISS is a double range-separated hybrid. An even number of electrons was relaxed without spin, and then tested for a lower magnetic state in r²SCAN, but not in the hybrids. \"HSE06, relaxed\" has each structure converged again in HSE06. The search alone was at the k-point (½, ½, ½). A site is named by the metals about its O in the perfect film. The proton was relaxed from three starts on every O, and from more on the lower ones, with no anneal of the film. The hydride was relaxed in holes throughout the cell, and again about the lowest. A minimum or a hop wasn't kept if its atoms that move over 0.5 Å are 20 or more, and form a chain across the cell, and so join their own images. A glass can relax for good when it's disturbed. So at low or limiting minima the defect was undone and the film relaxed, and any gain of over 0.05 eV was added back there, and at each minimum that is nearer to that film than to the first. That test can miss a gain, so a low site may still owe some of its depth to one. It can also find a gain that a form hadn't taken, which puts that form too high. At −1, H was also searched throughout the cell as a hydroxyl beside two electrons that metals trap, mostly by drawing two metals together as the O between them made way, or by making room for a lone pair on any Sn, Sb or Ge. That search was at (¼, ¼, ¼), and passed over any form whose undoing left the glass itself lower. Each such form has its own correction for images. It had no hops, so how fast it arises is unknown. The table's energies are r²SCAN single points at 540 eV on the search's structures. An O's lowest minimum may also be one that the search for hops came upon, and the low sites were searched hardest. The cell's lowest were relaxed again at 540 eV. A formation energy has the Fermi level at the same method's conduction edge, with the atoms at rest, counts O from ½O₂ and H from ½H₂, and has Kumagai and Oba's correction for a charge's images, as the mean over the cell's converged structures at that charge. The level is the Fermi level at which the lowest forms that were found at the two charges tie, wherever they lie in the cell. It's counted from that edge, so one in the gap is negative. Lengths, charges and harmonic wavenumbers are r²SCAN's. A metal counts as bonded to O and to H within 2.6 and 2.35 Å for Sn and 2.5 and 2.25 Å for Zn. A bond to O is broken or made if it passes that by 0.15 Å on both sides.", "film's_making": "The film is modelled by 6 cubic and periodic cells of 155 atoms, with no surface and no hydrogen of their own. They're fully oxidised (Sn at +4, Zn at +2), so no cation dopes them, and they have no carriers. A learned potential cooled each from a melt, at 30 K/ps from 1,900 to 700 K, at no pressure. Its cations began mixed at random, and cells so small can't show whether they would separate. r²SCAN relaxed the cells to zero pressure, though a cube keeps a shear stress, mostly of 1 to 2 GPa, and aged them: it put a vacancy (neutral, and +2) or a proton at each O, or a hydride beside each metal atom, relaxed, undid that and relaxed again, and kept forms that were over 0.04 eV lower with no O–O or metal–metal bond. A wider search can still find lower ones. A sputtered or ALD film isn't made so, and its structure may differ.", "known_errors": "The following tests are of the same methods in amorphous In–Ga–Zn oxides, and not in this film. In six cells of different compositions, r²SCAN's search for the proton went on with more starts at every O and about 70% more hops, which lowered the lowest site in one, by 0.06 eV. An anneal by a learned potential, of 32 ps at up to 900 K, then led to a deeper site in two, by 0.12 and 0.18 eV (9 and 15% of the long-range barrier), or in all six, by up to 0.5, if changes that span the cell count. None of those cells was of lowered density. Some of a site's depth in a hybrid may be a gain of the film's that r²SCAN lacks. The remaining tests were of defects at single sites in such films. Forms in five compositions were relaxed again in cells eight times as large, in r²SCAN at the lower cutoff and with no new search. Some bare vacancies then gave their electrons to the band, and fell by 0.4 to 1.5 eV (30% of r²SCAN's gap or more), so the small cell can hold forms that a film wouldn't. They were all three neutral ones whose filled level lay within 0.3 eV of the conduction edge, three of 13 from there to 0.7, and seven of nine at +1 within 0.6, but none of 13 deeper forms. With electrons kept at the defect, 39 levels moved by 0.05 eV (root mean square; 4% of that gap), and 81 formation energies by 0.06, but 20 others, in which more than five atoms move over 0.5 Å, by 0.18 (15%). At the same structures, 16 r²SCAN levels differed in VASP by 0.04 eV, and 40 formation energies by 0.07 (root mean squares; 3 and 5% of the gap). From each method's conduction edge, 29 levels lay on average 0.57 eV higher in r²SCAN than in the RPA with G₀W₀'s edge, and 0.40 higher in HSE06 (19 and 14% of G₀W₀'s gap). DD-PBE0's and HISS's differed from the RPA's by 2 and 5% of it (root mean squares), though their gaps are 17% wider. Those tests were made before the hydroxyl was searched at −1. With about twice the starts its energy stayed within 0.05 eV at 17 of 24 sites, fell at six, by up to 0.3 eV (about 25% of r²SCAN's gap), and rose at one, by 0.4. A site then also starts from the whole cell's other minima, which lowered about one in eight, by a median of 0.3 eV and up to 1.2. Others may be missed by as much. In cells eight times as large, 20 forms with two electrons trapped beside one H were relaxed again too. Five of the nine whose filled level lay over r²SCAN's conduction edge or within 0.3 eV of it gave them to the band, but none of 11 deeper ones. With their electrons kept, their levels moved by 0.05 eV (root mean square; 3% of r²SCAN's gap). With the hydroxyl, 13 r²SCAN levels differed in VASP by 0.02 eV (2% of the gap), and 11 lay on average 0.57 eV over the RPA's, HSE06's 0.36 over, DD-PBE0's 0.04 under and HISS's 0.06 over (19, 12, 1 and 2% of G₀W₀'s gap). The correction for images puts its whole charge at the H, which by a model of two point charges lowers its level by about 0.02 eV.", "lab_check": "Nothing that this method gives for defects in this film has been checked against measurements. Against six measured amorphous oxides with Sn or Mg, HSE06's gaps were on average 31% too narrow, and HISS's and DD-PBE0's 12 and 15% off (root mean squares). What follows is of the same method in oxides of In, Ga and Zn alone. We found no measured thermodynamic level or formation energy of this defect in an amorphous film, so those and their trends with composition are unchecked. r²SCAN and HSE06 make H a shallow donor in crystalline ZnO, In₂O₃ and β-Ga₂O₃, as H or muonium is observed to be, while DD-PBE0 and HISS put its (+1/−1) level 0.3 eV under β-Ga₂O₃'s conduction edge. In dense amorphous InGaZnO₄ each method makes the lowest H⁺ stabler than the lowest H⁻ up to the conduction edge, in all eight cells, and in HSE06 no neutral atom was stable at any of 58 sites, as measured carriers and muons imply. A hydroxyl beside two trapped electrons, which was searched after that check, is stabler than the cell's lowest H⁺ at the edge in one of them in DD-PBE0 and HISS, and in none in r²SCAN or HSE06. With no bar set, H⁻'s filled level there (at the 50 or so sites where it stood out from the valence band) was on average 27% shallower in HSE06 than a measured state that grows with H but may be OH's, and 3 to 6% deeper in HISS and DD-PBE0. Five of hydrogen's harmonic wavenumbers in crystalline ZnO and In₂O₃ were 5.3% from measured ones in r²SCAN (root mean square, with the stretches' anharmonicity taken out), which just misses our bar of 5%. HSE06's gap of amorphous InGaZnO₄ is 21% under measured ones, and DD-PBE0's and HISS's are 8 to 9% over.", "cell": {"name": "cell 2", "atoms": "Sn31 Zn31 O93", "side_Å": 12.39, "film's_density_g/cm³": 6.2, "defects_per_cm³": "5e+20"}, "table_in_r²SCAN": {"columns": "the O and its metals; and at its lowest minimum, H's distances to that O and to the next in Å, the furthest move of an atom of the film in Å, and the energy. Energies are in eV, over the table's lowest.", "rows": ["62 Sn2Zn 0.999 1.62 1.0 1.01", "63 Sn2Zn 0.978 2.24 0.3 0.73", "65 Sn3 0.976 1.99 0.3 1.43", "66 SnZn3 1.000 1.74 2.5 0.55", "67 Sn2Zn2 0.971 2.35 1.1 1.18", "68 Zn4 0.972 2.35 0.9 0.17", "69 Sn2Zn 1.003 1.73 0.6 0.23", "70 Sn4 0.993 1.74 0.6 1.59", "71 Sn2Zn 0.978 1.89 0.3 0.91", "72 SnZn2 0.973 2.01 0.2 0.10", "73 SnZn3 1.008 1.56 0.5 1.64", "74 Sn3 0.993 1.81 0.2 1.90", "75 Sn2Zn 1.068 1.38 0.4 0.61", "76 Sn2Zn 0.987 1.85 1.2 0.78", "78 Sn2Zn2 0.998 1.73 0.6 1.06", "79 Sn2Zn2 0.973 2.22 0.4 0.35", "80 Sn3 0.981 2.01 0.4 2.01", "81 Sn2Zn2 0.991 1.70 0.6 0.75", "82 SnZn3 1.018 1.58 0.9 0.73", "83 SnZn3 0.995 1.68 0.5 1.42", "84 SnZn2 0.976 2.09 0.2 0.51", "85 Sn2Zn 0.997 1.94 0.9 0.74", "86 SnZn3 0.980 2.03 0.8 0.78", "87 Sn3 0.971 2.17 1.3 0.56", "88 Sn3Zn 0.972 1.95 0.7 1.50", "89 Sn2Zn 1.003 1.76 0.3 1.00", "90 SnZn3 0.985 1.90 2.5 0.69", "91 SnZn3 0.980 1.97 0.6 1.16", "92 Sn3Zn 0.999 1.67 0.3 1.11", "93 Sn3Zn 1.022 1.56 1.0 1.27", "94 Sn3 0.980 2.11 0.5 0.76", "95 Sn2Zn 1.037 1.57 0.4 0.51", "96 SnZn3 0.987 1.78 0.9 0.39", "97 SnZn2 0.974 2.30 0.3 0.13", "98 Sn3 0.980 2.20 0.2 0.85", "99 Sn2Zn 0.979 2.42 0.3 0.94", "100 Sn2Zn2 1.013 1.65 2.5 0.64", "101 SnZn2 1.019 1.64 0.3 0.14", "102 Sn3Zn 0.988 1.87 1.0 1.16", "103 Sn3Zn 0.984 1.89 0.3 0.89", "104 Sn3 0.974 2.30 0.2 1.07", "105 SnZn3 1.006 1.60 1.1 1.26", "106 Sn2Zn 0.981 1.99 0.3 1.64", "107 SnZn2 0.981 2.33 0.3 0.63", "108 SnZn2 1.002 1.70 0.9 0.03", "109 SnZn3 1.054 1.53 0.9 1.10", "110 Sn2Zn2 0.988 1.85 0.4 0.78", "111 SnZn3 0.984 1.86 0.9 0.00", "112 Sn2Zn 0.994 1.88 0.3 0.94", "113 SnZn2 0.983 1.82 0.9 0.17", "115 Sn2Zn 0.977 2.09 0.3 1.00", "116 Sn3 0.990 1.83 0.5 1.07", "117 SnZn2 0.993 1.69 0.8 0.03", "118 SnZn2 0.982 2.07 0.2 0.07", "119 SnZn3 0.974 2.13 0.3 1.07", "120 Sn2Zn 0.988 1.91 0.9 0.43", "121 SnZn2 0.971 2.09 0.2 0.64", "122 Sn2Zn 1.030 1.50 0.5 0.79", "123 Sn3Zn 0.992 1.71 1.0 0.50", "124 Sn2Zn 1.012 1.59 0.9 0.48", "125 Sn2Zn2 1.006 1.69 0.5 0.95", "126 SnZn3 0.994 1.62 0.6 1.17", "127 Sn2Zn 1.065 1.39 0.5 0.72", "128 SnZn3 1.006 1.70 0.8 0.93", "129 Sn2Zn 1.041 1.45 0.2 0.89", "130 Sn3 0.975 2.28 0.5 1.08", "131 SnZn2 0.980 1.98 1.5 0.50", "132 Sn3 0.996 1.71 0.5 1.69", "133 Sn2Zn2 0.987 1.94 1.6 1.18", "134 SnZn2 0.986 2.07 0.2 1.00", "136 Sn3Zn 1.006 1.63 0.4 1.28", "137 Sn2Zn 0.997 1.77 0.3 0.86", "138 Sn2Zn 0.972 1.96 0.3 1.06", "139 Sn2Zn2 0.969 2.19 0.9 0.76", "140 Sn3 1.004 1.80 0.5 1.36", "141 Sn2Zn 0.990 1.76 0.5 0.67", "142 SnZn3 0.968 2.50 1.1 0.50", "143 Sn3 0.973 2.28 0.3 1.15", "145 Sn3Zn 0.978 2.26 0.3 1.17", "146 Sn2Zn 1.004 1.64 0.4 1.17", "147 Sn3 0.990 1.95 0.5 0.70", "148 Sn2Zn2 0.972 2.60 1.0 1.27", "149 Sn2Zn2 0.983 1.83 0.6 1.75", "150 Sn3Zn 0.989 1.83 1.3 1.22", "151 Sn3 0.971 2.18 1.0 0.69", "152 Sn2Zn2 0.973 2.03 1.3 0.65", "153 Sn3 0.985 1.95 0.7 0.35", "154 Sn2Zn2 1.008 1.67 0.4 0.95"], "mean_eV": 0.87, "standard_deviation_eV": 0.44, "mean_by_metals_eV": {"SnZn2": "0.33 at 12 sites", "Sn2Zn": "0.82 at 22 sites", "SnZn3": "0.89 at 15 sites", "Sn2Zn2": "0.94 at 13 sites", "Sn3": "1.11 at 15 sites", "Sn3Zn": "1.12 at 9 sites"}}, "O_on_which_no_minimum_was_kept": {"Sn2Zn": 3, "Sn2Zn2": 1, "Sn4": 1}, "cell's_gap_eV": {"r²SCAN": 1.05, "HSE06": 2.16, "DD-PBE0": 2.98, "HISS": 3.07, "HSE06, relaxed": 2.27}, "lowest_at_charge_+1": [{"site": "O 111 (SnZn3)", "its_metals_in_the_perfect_film_(and_how_many_O_each_has)": "Zn at 1.93 Å (4 O), Zn at 1.95 Å (4 O), Zn at 2.00 Å (5 O), Sn at 2.27 Å (7 O)", "hydrogen_is": "a hydroxyl", "hydrogen": [{"nearest_O_Å": 0.983, "next_O_Å": 1.87, "between_those_O_Å": 2.81, "nearest_O's_metals": "Zn at 1.98 Å (4 O), Zn at 2.00 Å (5 O), Zn at 2.11 Å (5 O)", "Bader_charge_e": 0.61}], "H's_wavenumbers_cm⁻¹": [3387, 1087, 922], "film's_change": {"furthest_move": "O by 0.85 Å", "move_over_0.5_Å": "1 O", "bonds_broken": "1 Sn–O"}, "atoms_within_3.5_Å_xyz": "H 0.00 0.00 0.00; O -0.95 0.18 -0.19; O 1.52 -0.61 0.89; Zn -1.63 -0.12 1.67; Zn -1.07 1.95 -1.04; O -0.53 -2.43 -0.31; Zn -1.44 -1.27 -1.66; O -0.25 1.14 2.43; Sn 0.83 -2.51 1.18; Zn 1.44 0.19 2.72; O -0.69 -1.86 2.39; O -0.09 1.64 -2.65; O 2.21 -0.98 -2.03; Sn 3.22 -0.87 -0.19; O -0.73 3.33 0.28", "formation_energy_eV": {"r²SCAN": -1.41, "HSE06": -1.29, "DD-PBE0": -0.95, "HISS": -0.99, "HSE06, relaxed": -1.24}}, {"site": "O 117 (SnZn2)", "its_metals_in_the_perfect_film_(and_how_many_O_each_has)": "Sn at 1.99 Å (5 O), Zn at 2.01 Å (4 O), Zn at 2.04 Å (4 O)", "hydrogen_is": "a hydroxyl", "hydrogen": [{"nearest_O_Å": 0.993, "next_O_Å": 1.69, "between_those_O_Å": 2.67, "nearest_O's_metals": "Sn at 2.06 Å (5 O), Zn at 2.15 Å (4 O)", "Bader_charge_e": 0.62}], "H's_wavenumbers_cm⁻¹": [3170, 1167, 785], "film's_change": {"furthest_move": "Zn by 0.82 Å", "move_over_0.5_Å": "1 Zn", "bonds_broken": "1 Zn–O", "bonds_made": "1 Zn–O"}, "atoms_within_3.5_Å_xyz": "H 0.00 0.00 0.00; O -0.05 -0.99 0.07; O 0.29 1.59 -0.49; Zn -0.04 -1.48 -2.02; Zn 2.22 1.34 0.07; Sn 0.91 -1.78 1.70; O -1.93 1.28 1.65; O 2.73 -0.22 -1.09; Sn -0.74 2.79 0.87; Zn -2.90 -0.27 1.00; O 0.72 0.03 -3.05; Sn 0.17 1.96 -2.56; O 0.64 -0.47 3.20; O -3.20 -0.39 -0.93; O 0.32 2.36 2.56", "formation_energy_eV": {"r²SCAN": -1.38, "HSE06": -1.24, "DD-PBE0": -0.89, "HISS": -0.93, "HSE06, relaxed": -1.18}}, {"site": "O 108 (SnZn2)", "its_metals_in_the_perfect_film_(and_how_many_O_each_has)": "Zn at 1.95 Å (5 O), Sn at 1.96 Å (5 O), Zn at 1.98 Å (5 O)", "hydrogen_is": "a hydroxyl", "hydrogen": [{"nearest_O_Å": 1.002, "next_O_Å": 1.7, "between_those_O_Å": 2.69, "nearest_O's_metals": "Sn at 2.04 Å (6 O), Zn at 2.13 Å (5 O), Zn at 2.16 Å (5 O)", "Bader_charge_e": 0.63}], "H's_wavenumbers_cm⁻¹": [3002, 1128, 982], "film's_change": {"furthest_move": "Zn by 0.96 Å", "move_over_0.5_Å": "1 Zn and 2 O", "bonds_broken": "2 Zn–O", "bonds_made": "1 Sn–O and 1 Zn–O"}, "atoms_within_3.5_Å_xyz": "H 0.00 0.00 0.00; O -0.80 0.45 -0.40; O 1.45 -0.38 0.81; Zn 0.11 1.68 -1.88; O 1.52 0.32 -2.02; Zn 1.10 0.91 2.21; Sn -2.30 -0.77 -1.04; O -0.97 0.73 2.42; Zn -1.48 2.13 0.77; Sn 2.90 -0.55 -0.60; O -0.50 -2.59 1.52; Zn 1.43 -2.44 1.19; O -0.41 3.05 -0.58; O -2.89 -0.93 0.88; Sn -1.67 -1.35 2.49; O -1.46 -0.80 -2.90", "formation_energy_eV": {"r²SCAN": -1.37, "HSE06": -1.16, "DD-PBE0": -0.81, "HISS": -0.8, "HSE06, relaxed": -1.1}}], "lowest_H⁻_at_charge_−1,_from_167_starts": [{"hydrogen_is": "H on metal", "hydrogen": [{"nearest_O_Å": 2.496, "its_metals": "Zn at 1.66 Å (3 O), Sn at 1.82 Å (6 O)", "Bader_charge_e": -0.44}], "H's_wavenumbers_cm⁻¹": [1802, 932, 612], "film's_change": {"furthest_move": "Zn by 1.07 Å", "move_over_0.5_Å": "2 Zn and 3 O", "bonds_broken": "1 Sn–O and 2 Zn–O", "bonds_made": "1 Sn–O and 2 Zn–O"}, "atoms_within_3.5_Å_xyz": "H 0.00 0.00 0.00; Zn -0.05 -0.53 -1.57; Sn 0.05 1.57 0.92; O -1.44 0.48 1.98; O 0.75 -2.23 -1.27; O 2.17 1.53 0.60; O 0.17 2.65 -0.85; O -1.62 0.34 -2.29; O -0.12 -2.10 1.96; O 1.04 0.66 2.65; O 1.11 0.55 -2.72; O -2.22 2.02 0.20; Zn -2.95 0.13 0.87; Sn -0.39 -0.60 3.33; Zn 2.64 -1.99 -1.00", "formation_energy_eV": {"r²SCAN": 0.74, "HSE06": 0.59, "DD-PBE0": 0.21, "HISS": 0.03, "HSE06, relaxed": 0.54}, "notes": ["Here or in a minimum beside it the film itself has relaxed for good, for which 0.09 eV, from the search, was added to every method's energy."]}, {"hydrogen_is": "H on metal", "hydrogen": [{"nearest_O_Å": 2.641, "its_metals": "Sn at 1.77 Å (5 O)", "Bader_charge_e": -0.39}], "H's_wavenumbers_cm⁻¹": [1615, 761, 590], "film's_change": {"furthest_move": "O by 0.74 Å", "move_over_0.5_Å": "1 O", "bonds_broken": "1 Sn–O", "bonds_made": "1 Zn–O"}, "atoms_within_3.5_Å_xyz": "H 0.00 0.00 0.00; Sn 0.43 -0.35 -1.68; Sn -1.93 0.40 1.66; O 2.47 -0.12 -0.92; O -1.48 -0.85 -2.11; O 1.17 1.94 1.56; O -1.03 -1.35 2.26; O -0.54 1.41 -2.47; O -1.81 2.18 0.63; Zn -0.01 2.95 0.48; O 0.57 -2.53 -1.54; Zn 2.75 1.28 0.69; O -3.11 -0.40 0.23; O -1.88 -2.88 0.08; Sn 2.96 -1.74 0.32", "formation_energy_eV": {"r²SCAN": 0.78, "HSE06": 0.68, "DD-PBE0": 0.31, "HISS": 0.23, "HSE06, relaxed": 0.64}}], "level_(+1/−1)_with_H⁻_alone_at_−1,_from_the_conduction_edge_eV": {"r²SCAN": 1.07, "HSE06": 0.94, "DD-PBE0": 0.58, "HISS": 0.51, "HSE06, relaxed": 0.89}, "methods_agree_on_its_sign": true, "lowest_hydroxyls_beside_two_trapped_electrons_at_charge_−1,_from_389_starts": [{"hydrogen_is": "a hydroxyl", "hydrogen": [{"nearest_O_Å": 0.988, "next_O_Å": 1.73, "between_those_O_Å": 2.7, "nearest_O's_metals": "Zn at 2.02 Å (5 O), Sn at 2.16 Å (6 O), Zn at 2.18 Å (4 O)", "Bader_charge_e": 0.62}], "trapped_electrons": {"of_the_highest_filled_level": "Sn with 5 O has 19% (and gains 0.78 e), Sn with 5 O has 10% (and gains 0.39 e)", "closest_of_those_metals": "Sn–Sn at 2.86 Å, against 3.78 in the perfect film"}, "H's_wavenumbers_cm⁻¹": [3227, 1081, 896], "film's_change": {"furthest_move": "O by 2.41 Å", "move_over_0.5_Å": "2 O and 2 Sn", "bonds_broken": "4 Sn–O", "bonds_made": "1 Sn–O and 1 Zn–O"}, "atoms_within_3.5_Å_xyz": "H 0.00 0.00 0.00; O 0.51 0.14 0.83; O -0.98 -0.67 -1.26; Zn 2.35 0.80 0.33; Sn -2.69 -0.44 -0.06; Sn 0.61 -1.53 2.19; O -2.23 0.21 1.80; O 0.76 -2.74 0.46; Zn 0.38 1.55 2.49; O -0.83 2.06 -2.07; O 2.85 -0.78 -0.86; Sn -0.48 -2.79 -1.22; Zn 1.78 -0.76 -2.55; O -1.98 -2.52 0.22; O 2.55 1.96 -1.22; O 2.62 -1.43 1.80", "formation_energy_eV": {"r²SCAN": 0.11, "HSE06": -0.18, "DD-PBE0": -0.54, "HISS": -0.49, "HSE06, relaxed": -0.23}, "notes": ["The film doesn't go back once this form is undone, but in r²SCAN stays 0.35 eV over where it began, which could hide a gain of its own."]}, {"hydrogen_is": "a hydroxyl", "hydrogen": [{"nearest_O_Å": 0.993, "next_O_Å": 1.65, "between_those_O_Å": 2.59, "nearest_O's_metals": "Sn at 2.07 Å (6 O), Sn at 2.16 Å (6 O)", "Bader_charge_e": 0.62}], "trapped_electrons": {"of_the_highest_filled_level": "Sn with 5 O has 18% (and gains 0.65 e), Sn with 5 O has 14% (and gains 0.54 e)", "closest_of_those_metals": "Sn–Sn at 2.97 Å, against 3.48 in the perfect film"}, "H's_wavenumbers_cm⁻¹": [3132, 1247, 782], "film's_change": {"furthest_move": "O by 3.88 Å", "move_over_0.5_Å": "2 O", "bonds_broken": "3 Sn–O and 1 Zn–O", "bonds_made": "2 Sn–O"}, "atoms_within_3.5_Å_xyz": "H 0.00 0.00 0.00; O -0.71 -0.49 -0.49; O 0.66 1.28 0.80; Zn 2.35 0.69 0.04; Zn -0.52 2.41 -0.21; O 1.80 -0.70 -1.56; Sn -2.41 -0.15 0.79; Sn -0.10 -0.92 -2.43; O 2.34 -0.93 1.06; O -2.37 1.72 -0.11; O -1.67 -1.89 1.57; Sn 0.46 0.86 2.82; O -1.62 0.81 2.46; Sn 2.35 -2.32 -0.40; O -1.02 0.83 -3.21", "formation_energy_eV": {"r²SCAN": 0.23, "HSE06": 0.12, "DD-PBE0": -0.22, "HISS": -0.09, "HSE06, relaxed": 0.07}, "notes": ["The film doesn't go back once this form is undone, but in r²SCAN stays 1.18 eV over where it began, which could hide a gain of its own."]}, {"hydrogen_is": "a hydroxyl", "hydrogen": [{"nearest_O_Å": 0.974, "next_O_Å": 2.21, "between_those_O_Å": 3.18, "nearest_O's_metals": "Zn at 1.95 Å (4 O), Zn at 2.17 Å (4 O), Sn at 2.25 Å (6 O)", "Bader_charge_e": 0.6}], "trapped_electrons": {"of_the_highest_filled_level": "Sn with 5 O has 24% (and gains 0.90 e), Zn with 4 O has 10% (and gains 0.15 e)", "closest_of_those_metals": "Sn–Zn at 2.81 Å, against 3.22 in the perfect film"}, "H's_wavenumbers_cm⁻¹": [3580, 992, 808], "film's_change": {"furthest_move": "O by 1.35 Å", "move_over_0.5_Å": "1 O", "bonds_broken": "1 Sn–O", "bonds_made": "2 Sn–O and 1 Zn–O"}, "atoms_within_3.5_Å_xyz": "H 0.00 0.00 0.00; O -0.89 0.39 -0.05; O 1.91 -1.10 0.11; O -0.47 -1.83 1.29; Zn -1.03 1.43 -1.70; Zn -0.90 1.74 1.65; Sn -2.15 -1.48 0.07; O -0.32 -0.08 -2.78; O -0.81 -2.49 -1.09; Sn 0.86 -2.83 0.17; O -0.18 0.47 3.03; Sn 1.25 2.85 0.24; O -2.62 -0.55 1.80; O 0.10 3.03 -1.59", "formation_energy_eV": {"r²SCAN": 0.49, "HSE06": 0.37, "DD-PBE0": 0.02, "HISS": 0.14, "HSE06, relaxed": 0.31}, "notes": ["Here, in r²SCAN, the highest filled level lies over the conduction edge or within 0.3 eV of it, so in a larger cell the band may take its electrons.", "The film doesn't go back once this form is undone, but in r²SCAN stays 1.02 eV over where it began, which could hide a gain of its own."]}], "that_level_with_the_lower_of_H⁻_and_a_hydroxyl_beside_two_trapped_electrons_eV": {"r²SCAN": 0.76, "HSE06": 0.55, "DD-PBE0": 0.21, "HISS": 0.25, "HSE06, relaxed": 0.5}, "methods_agree_on_that_one's_sign": true, "notes": ["The defect was undone at 41 minima of charge +1, and the film gained under 0.05 eV at each."], "run_times": ["rough r²SCAN relaxations of a search, in our DFT code, 179 runs (155 to 156 atoms): 44 to 2,695 s each on 4 vCPUs (AMD EPYC, Intel Xeon).", "r²SCAN single points at the search's sites, with the search for lower states, in our DFT code, 5 runs (156 atoms): 12 to 97 s each on one H100.", "r²SCAN relaxation and single point, in our DFT code, 17 runs (155 to 156 atoms): 148 to 450 s each on 8 vCPUs (AMD EPYC, Intel Xeon).", "single points in HSE06, DD-PBE0, HISS, with the search for lower states, in our DFT code, 28 runs (155 to 156 atoms): 36 to 65 s each on one H100.", "HSE06 relaxation and single point, in our DFT code, 14 runs (155 to 156 atoms): 21 to 34 s each on one H100.", "single points in r²SCAN, HSE06, DD-PBE0, HISS, with the search for lower states, in our DFT code (155 atoms): 100 s on one H100.", "single points in HSE06, with the search for lower states, in our DFT code (155 atoms): 36 s on one H100.", "the whole cell's rough r²SCAN force constants, by finite differences, in our DFT code, 22 runs (156 atoms): 109 to 156 s each on one H100.", "r²SCAN saddle search and single point, in our DFT code, 14 runs (156 atoms): 159 to 562 s each on 8 vCPUs (AMD EPYC, Intel Xeon).", "HSE06 saddle search and single point, in our DFT code, 14 runs (156 atoms): 27 to 43 s each on one H100.", "the molecule H₂ in each method, in our DFT code (2 atoms): 148 s on 8 vCPUs (AMD EPYC).", "r²SCAN force constants by finite differences, in our DFT code, 13 runs (156 atoms): 312 to 840 s each on 8 vCPUs (AMD EPYC, Intel Xeon)."]}